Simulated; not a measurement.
{"formula": "Ni3RhIr2", "space_group": "Fddd", "property": "magnetocrystalline anisotropy and orbital moments", "method": {"name": "r²SCAN with spin–orbit coupling, in the projected form, by second variation, summed by tetrahedra, without the spins' canting", "program": "dft", "known_error": "On 20 ferromagnetic metals in our tests, given their measured structures and orders, it had the measured easy direction for 16 and the anisotropy constant within a factor of two for 10, but another order can reverse its sign. r²SCAN has no unique form for spins that can tilt. On 60 random magnets with small cells, in the DFT code but with smearing, older PAW data and coarser k-meshes, the spin–orbit part in its multicollinear form, which we trust less, differed from the projected form's by a median of 21%, and had the other sign for 6."}, "notes": ["With so heavy an element, second variation can be a third off a self-consistent result.", "The anisotropy is for 0 K, and includes the dipolar energy. We haven't tested the orbital moments against measurements.", "An element's sites are numbered as they come in the structure."], "caution": "Some of these results are doubtful; see the notes after them.", "values": {"anisotropy_constant_MJ_per_m3": 0.11, "anisotropy_energy_meV_per_magnetic_atom": 0.024, "easy_axis": "a", "hard_axis": "b", "direction_is_clear_of_the_k_point_error": false, "spin_magnetisation_T": 0.15, "orbital_moments_μB": {"spins along a": {"Ni1": 0.007, "Ni2": 0.019, "Rh": 0.019, "Ir": -0.009}, "spins along c": {"Ni1": 0.006, "Ni2": 0.018, "Rh": 0.02, "Ir": -0.013}}}, "structure": {"origin_choice": 2, "cell": {"a": 5.131, "b": 7.477, "c": 15.393}, "sites": [["Ni", "8a", 0.125, 0.125, 0.125], ["Ni", "16g", 0.125, 0.125, 0.4576], ["Rh", "8b", 0.125, 0.125, 0.625], ["Ir", "16g", 0.125, 0.125, 0.2902]], "relaxed_in": "r²SCAN", "starting_structure": "a calculated one from the Alexandria database"}, "ground_state": {"method": "r²SCAN", "program": "dft", "energy_above_hull_meV_per_atom": 11, "magnetic_order": "ferromagnetic", "kind_of_order_is_decided_in_this_method": false}, "notes_on_the_results": {"notes": ["Spin–orbit coupling is added to the collinear state by second variation. In r²SCAN the spin moments within atomic spheres are Ni1 0.11, Ni2 0.30, Rh 0.14, Ir 0.08 μB.", "The easiest direction comes out as a. Spins along c cost 0.0243 meV per magnetic atom more, and along b, the hardest, 0.1696. The barrier between the first two is K = 0.105 MJ/m³, to within about 0.168 from the k-points and how they are summed. K is too near its error, so which direction is easier isn't settled.", "In meV per magnetic atom, the energy along c less that along a is made of +0.0317 from spin–orbit coupling in second variation with smearing, −0.0074 from removing the smearing and −0.0001 from the dipolar fields between the atoms (without a sample's shape). Half the change in each element's spin–orbit energy is Ni +0.0168, Rh −0.0312, Ir +0.0597. That splits what two elements cause together equally between them, and would add up to the first part if second order were exact. Here the shares add up to +0.0453, which is far from it, so they are at best a rough guide to which element causes the anisotropy.", "Orbital moments are means over a site's atoms, projected on orthogonalised (Löwdin) atomic orbitals, in second variation, and positive where parallel to the atom's spin.", "The anisotropy field 2|K|/M would be 1.80 T and the hardness 2.47, but no field, magnetic hardness or energy product is given as a value, since K's sign isn't settled.", "The dipolar part is summed over the spin density of the run without spin–orbit coupling. It leaves out each atom's field on itself, taking an atom to be all the points that lie nearest to it. With touching spheres as the atoms, it would be +0.0000 meV per magnetic atom, in place of −0.0001.", "In its projected form, r²SCAN sees the spin density only along the direction that is being tested, so a tilt of the spins away from that direction has no exchange field. Symmetry lets the spins cant when they lie along some of these directions. The projected form leaves out the energy of that canting, which can exceed the whole anisotropy, and reverse its sign.", "The moments in this calculation differ from the ground state's by up to 0.10 μB, so it may be in another electronic state, with another anisotropy.", "The finest k-mesh has 6,912 points. The directions' energies are summed on it by tetrahedra, which have no smearing but converge more slowly with the k-mesh. The density, the spin and orbital moments and the elements' shares have a Gaussian smearing of 0.1 eV. The PAW data and the cutoff, of 627 eV, are the defaults of the DFT code.", "The remaining notes are on the crystal's structure and ground state.", "The magnetic order is undecided, since the lowest states are too close to rank with confidence. DFT often gives a metal weak moments that the real one lacks, so this one's may not be real."]}, "run_times": {"this_property": ["r²SCAN single point (12 atoms, 256 k-points, spin-polarised): 30 s on 8 vCPUs (Intel Xeon).", "NumPy and SciPy, dipolar sum over the spin density: 7 s on 8 vCPUs (Intel Xeon).", "r²SCAN single point with force-theorem magnetic anisotropy, continued from the converged state, 3 runs (12 atoms, 256 k-points, spin-polarised): from 74 s to 10 min (6,912-point k-mesh for the non-self-consistent bands) on 8 vCPUs (Intel Xeon), summing to 16 min.", "Together these used 2.3 vCPU-hours."]}}